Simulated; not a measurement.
{"formula": "Sr2AuGa3Sn4", "space_group": "P-4m2", "property": "Bader charges", "method": {"name": "r²SCAN, with Bader's analysis of the density", "program": "our DFT code", "known_error": "In our tests on over 100 crystals, our DFT code's and VASP's mean charges of an element differed by 0.01 e in the median, and by about 0.3 e at most, in perchlorates, where our DFT code's match a calculation with all the electrons."}, "notes": ["Sites are numbered by element in the order of the structure's list, and are given only where an element's atoms differ by 0.05 e or more.", "A Bader charge is not an oxidation state: in a salt it's usually smaller, and in an alloy it also counts how the atoms share the space.", "Our own script averages the atoms' charges, and gives any maximum of the density on a bond between two like atoms of a non-metal or metalloid to those atoms.", "Electrons between the atoms, as in an electride, count as an atom's unless the density has a maximum there.", "The values leave out spin–orbit coupling.", "The remaining notes are on the crystal's structure and ground state.", "r²SCAN puts grey tin, the reference for Sn, about 0.1 eV per atom too far below white tin, the metal (against the real difference in Mehl et al., arXiv:2010.07168). So a metal's formation energy can be about 0.1 eV too high for each Sn atom, as our fit to measured intermetallics also finds, with a wide scatter. That changes its energy above the hull only where elemental Sn is a competing phase."], "values": {"mean_charges_e": {"Sr": 1.44, "Au": -1.06, "Ga": -0.27, "Sn": -0.26}, "charges_of_unlike_sites_e": {"Sn1": -0.33, "Sn2": -0.33, "Sn3": -0.18}, "mean_basin_volumes_Å3": {"Sr": 21.4, "Au": 28.9, "Ga": 23.0, "Sn": 29.8}}, "structure": {"cell": {"a": 4.938, "c": 10.651}, "sites": [["Sr", "2g", 0, 0.5, 0.2318], ["Au", "1a", 0, 0, 0], ["Ga", "1b", 0.5, 0.5, 0], ["Ga", "2g", 0, 0.5, 0.6259], ["Sn", "1c", 0.5, 0.5, 0.5], ["Sn", "1d", 0, 0, 0.5], ["Sn", "2g", 0, 0.5, 0.8752]], "relaxed_in": "r²SCAN", "starting_structure": "a calculated one from the Alexandria database"}, "ground_state": {"method": "r²SCAN", "program": "our DFT code", "energy_above_hull_meV_per_atom": 84, "magnetic_order": "none"}, "run_times": {"this_property": ["Our DFT code, r²SCAN single point with Bader charges (10 atoms, 384 k-points): 38 s on 4 vCPUs (AMD EPYC)."]}}